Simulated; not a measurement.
{"series": "Ions by the loss of EtCp from M(EtCp)2, in the gas", "what_changes": "the central atom, M", "about": "These values are gathered from the members' own records, and the series may have further members that aren't given here. A pair of members is compared in the methods that have both. The methods disagree on it if two put it in opposite orders, each by more than any stated margin, and it's otherwise too close to tell if one is within that margin. Signs are counted likewise. A percentage is null where the mean size is within the margin. Agreement between methods doesn't show that they're right.", "quantities": [{"quantity": "the threshold at 0 K of dissociative attachment, with the electron on what is lost, in eV", "methods_and_checks": ["A threshold is the least energy that an electron has to bring for the parts at rest, with no barrier or resonance calculated, and a negative one means that the step gives out energy. Single points in PySCF, in a triple-zeta basis with diffuse functions (quadruple zeta for CCSD(T)), on ωB97X-D3(BJ) structures, with a shared spin–orbit shift and, unless the value is vertical, zero-point energy. A member may never have been made. Each ion has the lowest form that any start reached. Other isomers weren't searched for, and may lie lower. Thresholds of attachment aren't checked against measurements."], "members": [{"member": "e⁻ + Mg(EtCp)2 → Mg(EtCp) + EtCp⁻", "ωB97M-V": 1.85, "PBE0-D3(BJ)": 1.68, "r²SCAN-D4": 1.66, "B2GP-PLYP-D3(BJ)": 1.72}, {"member": "e⁻ + Y(EtCp)2 → Y(EtCp) + EtCp⁻", "note": "The methods disagree on the spin of Y(EtCp): the triplet is lower in r²SCAN-D4, by up to 0.20 eV. The relaxed Y(EtCp) is taken as the singlet in every method.", "ωB97M-V": 2.4, "PBE0-D3(BJ)": 2.6, "r²SCAN-D4": 2.78, "B2GP-PLYP-D3(BJ)": 2.5}, {"member": "e⁻ + Mo(EtCp)2 → Mo(EtCp) + EtCp⁻", "ωB97M-V": 3.89, "PBE0-D3(BJ)": 3.78, "r²SCAN-D4": 3.6, "B2GP-PLYP-D3(BJ)": 4.09}, {"member": "e⁻ + Mn(EtCp)2 → Mn(EtCp) + EtCp⁻", "note": "The methods disagree on the spin of Mn(EtCp)2: the sextet is lower in PBE0-D3(BJ) and B2GP-PLYP-D3(BJ), by up to 0.19 eV. The relaxed Mn(EtCp)2 is taken as the doublet in every method.", "ωB97M-V": 1.47, "PBE0-D3(BJ)": 0.94, "r²SCAN-D4": 1.39, "B2GP-PLYP-D3(BJ)": 1.16}, {"member": "e⁻ + Ru(EtCp)2 → Ru(EtCp) + EtCp⁻", "ωB97M-V": 4.25, "PBE0-D3(BJ)": 4.24, "r²SCAN-D4": 4.24, "B2GP-PLYP-D3(BJ)": 4.59}, {"member": "e⁻ + Co(EtCp)2 → Co(EtCp) + EtCp⁻", "ωB97M-V": 1.98, "PBE0-D3(BJ)": 2.0, "r²SCAN-D4": 2.48, "B2GP-PLYP-D3(BJ)": 2.1}, {"member": "e⁻ + Rh(EtCp)2 → Rh(EtCp) + EtCp⁻", "ωB97M-V": 2.11, "PBE0-D3(BJ)": 2.17, "r²SCAN-D4": 2.3, "B2GP-PLYP-D3(BJ)": 2.53}, {"member": "e⁻ + Ir(EtCp)2 → Ir(EtCp) + EtCp⁻", "ωB97M-V": 2.97, "PBE0-D3(BJ)": 2.97, "r²SCAN-D4": 2.84, "B2GP-PLYP-D3(BJ)": 3.21}, {"member": "e⁻ + Ni(EtCp)2 → Ni(EtCp) + EtCp⁻", "ωB97M-V": 1.79, "PBE0-D3(BJ)": 1.91, "r²SCAN-D4": 2.24, "B2GP-PLYP-D3(BJ)": 1.36}, {"member": "e⁻ + Zn(EtCp)2 → Zn(EtCp) + EtCp⁻", "ωB97M-V": 0.88, "PBE0-D3(BJ)": 0.86, "r²SCAN-D4": 0.81, "B2GP-PLYP-D3(BJ)": 0.88}], "agreement": {"margin": 0.05, "all methods": {"on_each_member's_sign": {"agree": 10, "disagree": 0}, "on_each_pair's_order": {"agree": 42, "disagree": 2, "too_close_to_tell": 1}}, "PBE0-D3(BJ) against ωB97M-V": {"on_each_member's_sign": {"agree": 10, "disagree": 0}, "on_each_pair's_order": {"agree": 44, "disagree": 1}, "mean_difference": -0.044, "mean_absolute_difference_as_percent_of_the_mean_size": 5.3, "mean_absolute_difference_in_changes_between_members_as_percent_of_their_mean_size": 17.4}, "r²SCAN-D4 against ωB97M-V": {"on_each_member's_sign": {"agree": 10, "disagree": 0}, "on_each_pair's_order": {"agree": 43, "disagree": 2}, "mean_difference": 0.075, "mean_absolute_difference_as_percent_of_the_mean_size": 9.7, "mean_absolute_difference_in_changes_between_members_as_percent_of_their_mean_size": 27.3}, "B2GP-PLYP-D3(BJ) against ωB97M-V": {"on_each_member's_sign": {"agree": 10, "disagree": 0}, "on_each_pair's_order": {"agree": 44, "disagree": 0, "too_close_to_tell": 1}, "mean_difference": 0.055, "mean_absolute_difference_as_percent_of_the_mean_size": 9.7, "mean_absolute_difference_in_changes_between_members_as_percent_of_their_mean_size": 26.7}}}, {"quantity": "the threshold at 0 K of dissociative ionisation, in eV", "methods_and_checks": ["A threshold is the least energy that an electron has to bring for the parts at rest, with no barrier or resonance calculated, and a negative one means that the step gives out energy. Single points in PySCF, in a triple-zeta basis with diffuse functions (quadruple zeta for CCSD(T)), on ωB97X-D3(BJ) structures, with a shared spin–orbit shift and, unless the value is vertical, zero-point energy. A member may never have been made. Each ion has the lowest form that any start reached. Other isomers weren't searched for, and may lie lower. The check that follows covers only the members that are marked as within it. On 16 measured thresholds of dissociative ionisation (of halomethanes, three hydrides and three carbonyls), ωB97M-V is off by a mean of 0.25 eV (2.1%), which passes the limit of 3% that was set beforehand, as do its trends."], "members": [{"member": "e⁻ + Mg(EtCp)2 → Mg(EtCp)⁺ + EtCp + 2 e⁻", "ωB97M-V": 9.79, "PBE0-D3(BJ)": 9.73, "r²SCAN-D4": 9.68, "B2GP-PLYP-D3(BJ)": 9.89}, {"member": "e⁻ + Y(EtCp)2 → Y(EtCp)⁺ (rearranged) + EtCp + 2 e⁻", "note": "Y(EtCp)⁺ has 1 new Y–C contact at a bonding distance (2.75 Å) and 2 new Y–H contacts at a bonding distance (2.48 Å). So this value isn't comparable with an intact ion's.", "ωB97M-V": 9.36, "PBE0-D3(BJ)": 9.21, "r²SCAN-D4": 9.09, "B2GP-PLYP-D3(BJ)": 9.51}, {"member": "e⁻ + Mo(EtCp)2 → Mo(EtCp)⁺ (rearranged) + EtCp + 2 e⁻", "note": "Mo(EtCp)⁺ has 1 new Mo–C contact at a bonding distance (2.55 Å). So this value isn't comparable with an intact ion's.", "ωB97M-V": 11.04, "PBE0-D3(BJ)": 10.94, "r²SCAN-D4": 10.86, "B2GP-PLYP-D3(BJ)": 11.18}, {"member": "e⁻ + Mn(EtCp)2 → Mn(EtCp)⁺ + EtCp + 2 e⁻", "note": "The methods disagree on the spin of Mn(EtCp)2: the sextet is lower in PBE0-D3(BJ) and B2GP-PLYP-D3(BJ), by up to 0.19 eV. The relaxed Mn(EtCp)2 is taken as the doublet in every method.", "ωB97M-V": 9.55, "PBE0-D3(BJ)": 9.08, "r²SCAN-D4": 9.61, "B2GP-PLYP-D3(BJ)": 9.46}, {"member": "e⁻ + Ru(EtCp)2 → Ru(EtCp)⁺ + EtCp + 2 e⁻", "ωB97M-V": 11.43, "PBE0-D3(BJ)": 11.35, "r²SCAN-D4": 11.32, "B2GP-PLYP-D3(BJ)": 11.7}, {"member": "e⁻ + Co(EtCp)2 → Co(EtCp)⁺ + EtCp + 2 e⁻", "ωB97M-V": 10.15, "PBE0-D3(BJ)": 10.01, "r²SCAN-D4": 10.49, "B2GP-PLYP-D3(BJ)": 10.68}, {"member": "e⁻ + Rh(EtCp)2 → Rh(EtCp)⁺ + EtCp + 2 e⁻", "ωB97M-V": 10.06, "PBE0-D3(BJ)": 10.02, "r²SCAN-D4": 10.04, "B2GP-PLYP-D3(BJ)": 10.39}, {"member": "e⁻ + Ir(EtCp)2 → Ir(EtCp)⁺ + EtCp + 2 e⁻", "ωB97M-V": 10.83, "PBE0-D3(BJ)": 10.81, "r²SCAN-D4": 10.79, "B2GP-PLYP-D3(BJ)": 11.09}, {"member": "e⁻ + Ni(EtCp)2 → Ni(EtCp)⁺ + EtCp + 2 e⁻", "note": "The methods disagree on the spin of Ni(EtCp)⁺: the singlet is lower in B2GP-PLYP-D3(BJ), by up to 0.13 eV. The relaxed Ni(EtCp)⁺ is taken as the triplet in every method. ", "ωB97M-V": 10.13, "PBE0-D3(BJ)": 10.03, "r²SCAN-D4": 10.14, "B2GP-PLYP-D3(BJ)": 10.27}, {"member": "e⁻ + Zn(EtCp)2 → Zn(EtCp)⁺ + EtCp + 2 e⁻", "note": "The methods disagree on the form of Zn(EtCp)⁺: another is lower in PBE0-D3(BJ), r²SCAN-D4 and B2GP-PLYP-D3(BJ), by up to 0.25 eV.", "ωB97M-V": 9.83, "PBE0-D3(BJ)": 9.82, "r²SCAN-D4": 9.91, "B2GP-PLYP-D3(BJ)": 9.96}], "agreement": {"margin": 0.05, "all methods": {"on_each_member's_sign": {"agree": 10, "disagree": 0}, "on_each_pair's_order": {"agree": 40, "disagree": 2, "too_close_to_tell": 3}}, "PBE0-D3(BJ) against ωB97M-V": {"on_each_member's_sign": {"agree": 10, "disagree": 0}, "on_each_pair's_order": {"agree": 40, "disagree": 1, "too_close_to_tell": 4}, "mean_difference": -0.117, "mean_absolute_difference_as_percent_of_the_mean_size": 1.1, "mean_absolute_difference_in_changes_between_members_as_percent_of_their_mean_size": 16.1}, "r²SCAN-D4 against ωB97M-V": {"on_each_member's_sign": {"agree": 10, "disagree": 0}, "on_each_pair's_order": {"agree": 43, "disagree": 0, "too_close_to_tell": 2}, "mean_difference": -0.024, "mean_absolute_difference_as_percent_of_the_mean_size": 1.2, "mean_absolute_difference_in_changes_between_members_as_percent_of_their_mean_size": 24.2}, "B2GP-PLYP-D3(BJ) against ωB97M-V": {"on_each_member's_sign": {"agree": 10, "disagree": 0}, "on_each_pair's_order": {"agree": 41, "disagree": 1, "too_close_to_tell": 3}, "mean_difference": 0.196, "mean_absolute_difference_as_percent_of_the_mean_size": 2.1, "mean_absolute_difference_in_changes_between_members_as_percent_of_their_mean_size": 23.4}}}, {"quantity": "the threshold at 0 K of dissociative attachment, with the electron on what remains, in eV", "methods_and_checks": ["A threshold is the least energy that an electron has to bring for the parts at rest, with no barrier or resonance calculated, and a negative one means that the step gives out energy. Single points in PySCF, in a triple-zeta basis with diffuse functions (quadruple zeta for CCSD(T)), on ωB97X-D3(BJ) structures, with a shared spin–orbit shift and, unless the value is vertical, zero-point energy. A member may never have been made. Each ion has the lowest form that any start reached. Other isomers weren't searched for, and may lie lower. Thresholds of attachment aren't checked against measurements."], "members": [{"member": "e⁻ + Mg(EtCp)2 → Mg(EtCp)⁻ + EtCp", "ωB97M-V": 2.38, "PBE0-D3(BJ)": 2.32, "r²SCAN-D4": 2.37, "B2GP-PLYP-D3(BJ)": 2.47}, {"member": "e⁻ + Y(EtCp)2 → Y(EtCp)⁻ + EtCp", "note": "In the reference determinant of B2GP-PLYP-D3(BJ), Y(EtCp)⁻ is a mixture of spins (⟨S²⟩ is 0.90, against 0.75 for a pure doublet), which makes B2GP-PLYP-D3(BJ) less sure.", "ωB97M-V": 3.77, "PBE0-D3(BJ)": 3.62, "r²SCAN-D4": 3.46, "B2GP-PLYP-D3(BJ)": 3.95}, {"member": "e⁻ + Mo(EtCp)2 → Mo(EtCp)⁻ + EtCp", "ωB97M-V": 4.59, "PBE0-D3(BJ)": 4.43, "r²SCAN-D4": 4.12, "B2GP-PLYP-D3(BJ)": 4.87}, {"member": "e⁻ + Mn(EtCp)2 → Mn(EtCp)⁻ + EtCp", "note": "The methods disagree on the spin of Mn(EtCp)2: the sextet is lower in PBE0-D3(BJ) and B2GP-PLYP-D3(BJ), by up to 0.19 eV. The relaxed Mn(EtCp)2 is taken as the doublet in every method.", "ωB97M-V": 2.35, "PBE0-D3(BJ)": 2.01, "r²SCAN-D4": 2.64, "B2GP-PLYP-D3(BJ)": 2.1}, {"member": "e⁻ + Ru(EtCp)2 → Ru(EtCp)⁻ + EtCp", "note": "The methods disagree on the spin of Ru(EtCp)⁻: the quintet is lower in ωB97M-V, by up to 0.06 eV. The relaxed Ru(EtCp)⁻ is taken as the triplet in every method.", "ωB97M-V": 5.53, "PBE0-D3(BJ)": 5.34, "r²SCAN-D4": 5.15, "B2GP-PLYP-D3(BJ)": 5.82}, {"member": "e⁻ + Co(EtCp)2 → Co(EtCp)⁻ + EtCp", "ωB97M-V": 2.99, "PBE0-D3(BJ)": 2.81, "r²SCAN-D4": 3.06, "B2GP-PLYP-D3(BJ)": 3.05}, {"member": "e⁻ + Rh(EtCp)2 → Rh(EtCp)⁻ + EtCp", "ωB97M-V": 3.26, "PBE0-D3(BJ)": 3.14, "r²SCAN-D4": 3.09, "B2GP-PLYP-D3(BJ)": 3.63}, {"member": "e⁻ + Ir(EtCp)2 → Ir(EtCp)⁻ + EtCp", "ωB97M-V": 3.57, "PBE0-D3(BJ)": 3.51, "r²SCAN-D4": 3.25, "B2GP-PLYP-D3(BJ)": 3.85}, {"member": "e⁻ + Ni(EtCp)2 → Ni(EtCp)⁻ + EtCp", "note": "The singlet of Ni(EtCp)⁻ lies too close to its triplet to be sure of its spin.", "ωB97M-V": 2.87, "PBE0-D3(BJ)": 2.79, "r²SCAN-D4": 2.94, "B2GP-PLYP-D3(BJ)": 2.4}, {"member": "e⁻ + Zn(EtCp)2 → Zn(EtCp)⁻ (as loosely held pieces) + EtCp", "note": "Zn(EtCp)⁻ has 5 stretched or broken Zn–C bonds (2.77, 2.78 Å). Without the long bonds, its pieces are Zn (Hirshfeld charge -0.18) and C7H9 (Hirshfeld charge -0.82). So this value isn't comparable with an intact ion's.", "ωB97M-V": 0.73, "PBE0-D3(BJ)": 0.67, "r²SCAN-D4": 0.64, "B2GP-PLYP-D3(BJ)": 0.73}], "agreement": {"margin": 0.05, "all methods": {"on_each_member's_sign": {"agree": 10, "disagree": 0}, "on_each_pair's_order": {"agree": 41, "disagree": 2, "too_close_to_tell": 2}}, "PBE0-D3(BJ) against ωB97M-V": {"on_each_member's_sign": {"agree": 10, "disagree": 0}, "on_each_pair's_order": {"agree": 43, "disagree": 0, "too_close_to_tell": 2}, "mean_difference": -0.14, "mean_absolute_difference_as_percent_of_the_mean_size": 4.4, "mean_absolute_difference_in_changes_between_members_as_percent_of_their_mean_size": 6.3}, "r²SCAN-D4 against ωB97M-V": {"on_each_member's_sign": {"agree": 10, "disagree": 0}, "on_each_pair's_order": {"agree": 43, "disagree": 0, "too_close_to_tell": 2}, "mean_difference": -0.132, "mean_absolute_difference_as_percent_of_the_mean_size": 6.8, "mean_absolute_difference_in_changes_between_members_as_percent_of_their_mean_size": 18.9}, "B2GP-PLYP-D3(BJ) against ωB97M-V": {"on_each_member's_sign": {"agree": 10, "disagree": 0}, "on_each_pair's_order": {"agree": 43, "disagree": 1, "too_close_to_tell": 1}, "mean_difference": 0.083, "mean_absolute_difference_as_percent_of_the_mean_size": 7.1, "mean_absolute_difference_in_changes_between_members_as_percent_of_their_mean_size": 19.8}}}]}